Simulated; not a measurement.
{"formula": "BaSr3Mg4", "space_group": "P4/mmm", "property": "orbital make-up of the electronic states", "method": {"name": "r²SCAN, with Löwdin's projections of the states", "program": "our DFT code", "known_error": "In our tests on 61 crystals, our DFT code and VASP agreed within 0.05 eV on a centre and 1 point on a share nine times in ten, but another choice of orbitals often changes a share by 10 to 60% of itself, and typically moves a centre by 0.1 eV, or by 0.3 for an early metal's d and 0.7 for a metal's p."}, "notes": ["Our DFT code projects the states on free atoms' orbitals, made orthogonal by Löwdin's method, and our own script averages over energy, so counts and shares are approximate.", "A shell's centre is the mean energy of the middle 80% of its filled states, over all its element's atoms, and its marks are the means around their 10% and 90% points. Its count includes its share of the bonds, so a formally empty shell has one too.", "Energies are from the Fermi level, and states are counted down to −17 eV. A shell may have gaps between its marks, so its centre is a mean and needn't be a level. Weight in a distant band can pull a mark far out, and the centre too.", "Densities of states are of both spins, and are converged to about 5%, except beside narrow peaks and in dips. Those at the Fermi level are averaged over about 0.1 eV, so beside a steep edge they take in its tail.", "The empty d shells of Ba and Sr are projected on for the shares, and not for the counts.", "The d shells of Ba and Sr are wide enough to take in part of the neighbours' states, so their weight at the Fermi level can be too high.", "These states are calculated without spin–orbit coupling, which would split Ba 5p."], "caution": "Some of these results are doubtful; see the notes after them.", "values": {"filled_shells": {"Ba 5p": {"electrons_per_atom": 6.0, "centre_eV": -14.2, "lower_mark_eV": -14.4, "upper_mark_eV": -14.0}}, "states_at_the_fermi_level_per_eV_per_atom": 0.85, "mean_states_per_eV_per_atom_in_ranges_from_the_fermi_level": {"−1.5 to 0 eV": 0.64, "−0.3 to 0 eV": 0.87, "0 to 0.3 eV": 0.85, "0 to 1.5 eV": 0.7}, "shares_at_the_fermi_level_percent": {"Sr 4d": 45, "Ba 5d": 15, "the rest": 40}, "states_at_the_fermi_level_per_eV_per_atom_of_its_element": {"Ba 5d": 1.05, "Sr 4d": 1.02}}, "structure": {"cell": {"a": 4.234, "c": 17.018}, "sites": [["Ba", "1a", 0, 0, 0], ["Sr", "1b", 0, 0, 0.5], ["Sr", "2g", 0, 0, 0.2563], ["Mg", "2h", 0.5, 0.5, 0.1364], ["Mg", "2h", 0.5, 0.5, 0.3784]], "relaxed_in": "r²SCAN", "starting_structure": "a calculated one from the Alexandria database"}, "ground_state": {"method": "r²SCAN", "program": "our DFT code", "energy_above_hull_meV_per_atom": 41, "magnetic_order": "none"}, "notes_on_the_results": {"notes": ["Within 1.5 eV of the Fermi level the density of states, per eV and atom and averaged over about 0.1 eV, is highest (1.09) at −0.35 eV. It stays above half of that from −0.78 to +1.38 eV. Within 1.5 eV of the Fermi level it is lowest (0.29) at the lower end of that range.", "The rest of the states lies in shells that aren't named, such as most elements' outer s, or in no orbital, as between the atoms. At the Fermi level it is so large that the named shells are a poor description. Most metals' empty p shells aren't projected on, so their neighbours' counts and shares take in part of that weight."]}, "run_times": {"this_property": ["Our DFT code, r²SCAN single point with density of states, 2 runs (8 atoms, 243 k-points, 1,024-point k-mesh for the density of states): 13 to 15 s each on 16 vCPUs (AMD EPYC).", "Of these, the runs added for the analysis of the shells (methods run: r²SCAN) used 3.5 vCPU-minutes.", "Of these, the runs added for the analysis of the Fermi level (methods run: r²SCAN) used 4.0 vCPU-minutes.", "A calculation may also rest on runs that weren't added for it."]}}